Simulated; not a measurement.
{"formula": "In3GaAs4", "space_group": "P-43m", "property": "infrared spectrum", "method": {"name": "r²SCAN+rVV10, from the harmonic vibrations at Γ and the Born charges, with the response to a field in r²SCAN", "program": "dft", "known_error": "In our tests of r²SCAN on 200 measured infrared and Raman lines of 41 crystals, half of the frequencies were within 1.6% and nine in ten within 7%, soft ones worst, but no intensity was compared with a measurement."}, "notes": ["By symmetry, the optical modes are A1 + E, seen in Raman spectra alone; 4T2, seen in both Raman and infrared spectra; and 2T1, seen in neither.", "The lines are at their harmonic, transverse frequencies. Stability away from Γ wasn't calculated. Intensities are areas, averaged over directions and for a mole of the formula as it's written. A relative one has the largest as 100, and is null where symmetry forbids the line. Only the main shares of the kinetic energy are given. A line with no motion named may still stretch bonds."], "caution": "Some of these results are doubtful; see the notes after them.", "structure": {"cell": {"a": 5.973}, "sites": [["In", "3c", 0, 0.5, 0.5], ["Ga", "1a", 0, 0, 0], ["As", "4e", 0.2395, 0.2395, 0.2395]], "relaxed_in": "r²SCAN+rVV10", "starting_structure": "an ordered model of a disordered alloy, made by putting other elements into a structure from the Materials Project or the Crystallography Open Database and relaxing it with the learned potential PET-OMat"}, "values": {"infrared_active_lines": 4, "strongest_line_cm-1": null}, "ground_state": {"method": "r²SCAN+rVV10", "program": "dft", "energy_above_hull_meV_per_atom": 15, "magnetic_order": "none"}, "notes_on_the_results": {"notes": ["In r²SCAN+rVV10 the least direct gap is only 0.26 eV, which is too small for us to rely on the response to a field. So the spectrum's numbers are only as calculated, and none but the number of lines counts as a value.", "The Born charges, as means over directions and each element's atoms, are 2.54 for In, 2.37 for Ga and −2.50 for As. A flat surface's strongest phonon polariton, at which the permittivity is −1, lies at 250 cm⁻¹.", "The highest longitudinal wave lies at 251 cm⁻¹.", "The remaining notes are on the crystal's structure and ground state.", "In r²SCAN+rVV10, a gap as narrow as this crystal's is often half the real one, or less."]}, "run_times": {"this_property": ["r²SCAN+rVV10 finite-difference Γ-point phonons with their ground state (8 atoms, 256 k-points): 47 s on 16 vCPUs (AMD EPYC).", "r²SCAN DFPT permittivity and Born charges with their ground state (8 atoms, 256 k-points, 256-point k-mesh for the density and further k-points of its own for the field's response): 31 s on 16 vCPUs (AMD EPYC).", "Together these used 21 vCPU-minutes."]}}